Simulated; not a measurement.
{"formula": "CaLa5Ga6", "space_group": "Cmmm", "property": "orbital make-up of the electronic states", "method": {"name": "r²SCAN, with Löwdin's projections of the states", "program": "our DFT code", "known_error": "In our tests on 61 crystals, our DFT code and VASP agreed within 0.05 eV on a centre and 1 point on a share nine times in ten, but another choice of orbitals often changes a share by 10 to 60% of itself, and typically moves a centre by 0.1 eV, or by 0.3 for an early metal's d and 0.7 for a metal's p."}, "notes": ["Our DFT code projects the states on free atoms' orbitals, made orthogonal by Löwdin's method, and our own script averages over energy, so counts and shares are approximate.", "A shell's centre is the mean energy of the middle 80% of its filled states, over all its element's atoms, and its marks are the means around their 10% and 90% points. Its count includes its share of the bonds, so a formally empty shell has one too.", "Energies are from the Fermi level, and states are counted down to −12 eV, or −17 for La 5d, Ga 4s and Ga 4p. A shell may have gaps between its marks, so its centre is a mean and needn't be a level. Weight in a distant band can pull a mark far out, and the centre too.", "Densities of states are of both spins, and are converged to about 5%, except beside narrow peaks and in dips. Those at the Fermi level are averaged over about 0.1 eV, so beside a steep edge they take in its tail.", "The rest of the states lies in shells that aren't named, such as most elements' outer s, or in no orbital, as between the atoms. Most metals' empty p shells aren't projected on, so their neighbours' counts and shares take in part of that weight.", "The empty d shell of Ca is projected on for the shares, and not for the counts.", "The d shells of Ca and La are wide enough to take in part of the neighbours' states, so their weight in the filled states and at the Fermi level can be too high.", "The f shell of La is empty in the free atom, so its count is mixed in from other states, and its weight in the filled states and at the Fermi level depends much on the projection."], "values": {"filled_shells": {"La 5d": {"electrons_per_atom": 2.2, "centre_eV": -1.94, "lower_mark_eV": -5.9, "upper_mark_eV": -0.2}, "La 4f": {"electrons_per_atom": 0.2, "centre_eV": -0.99, "lower_mark_eV": -3.6, "upper_mark_eV": -0.2}, "Ga 4s": {"electrons_per_atom": 1.3, "centre_eV": -5.86, "lower_mark_eV": -6.7, "upper_mark_eV": -4.1}, "Ga 4p": {"electrons_per_atom": 2.0, "centre_eV": -1.43, "lower_mark_eV": -3.5, "upper_mark_eV": -0.4}}, "states_at_the_fermi_level_per_eV_per_atom": 0.53, "mean_states_per_eV_per_atom_in_ranges_from_the_fermi_level": {"−1.5 to 0 eV": 0.73, "−0.3 to 0 eV": 0.81, "0 to 0.3 eV": 0.44, "0 to 1.5 eV": 0.95}, "shares_at_the_fermi_level_percent": {"La 5d": 51, "Ga 4p": 32, "La 4f": 7, "Ca 3d": 4, "Ga 4s": 3, "the rest": 3}, "states_at_the_fermi_level_per_eV_per_atom_of_its_element": {"Ca 3d": 0.28, "La 5d": 0.65, "La 4f": 0.086, "Ga 4s": 0.03, "Ga 4p": 0.34}}, "structure": {"cell": {"a": 5.29, "b": 15.918, "c": 7.535}, "sites": [["Ca", "2a", 0, 0, 0], ["La", "2d", 0, 0, 0.5], ["La", "4i", 0, 0.3387, 0], ["La", "4j", 0, 0.3292, 0.5], ["Ga", "4l", 0, 0.5, 0.2505], ["Ga", "8n", 0, 0.1634, 0.2425]], "relaxed_in": "r²SCAN", "starting_structure": "a calculated one from the Alexandria database"}, "ground_state": {"method": "r²SCAN", "program": "our DFT code", "energy_above_hull_meV_per_atom": 77, "magnetic_order": "none"}, "notes_on_the_results": {"notes": ["Within 1.5 eV of the Fermi level the density of states, per eV and atom and averaged over about 0.1 eV, is highest (1.63) at +1.45 eV. Within 1.5 eV of the Fermi level it is lowest (0.40) at +0.50 eV."]}, "run_times": {"this_property": ["Our DFT code, r²SCAN single point with density of states, 2 runs (12 atoms, 245 k-points, 1,521-point k-mesh for the density of states): 47 to 62 s each on 16 vCPUs (AMD EPYC).", "Of these, the runs added for the analysis of the shells (methods run: r²SCAN) used 13 vCPU-minutes.", "Of these, the runs added for the analysis of the Fermi level (methods run: r²SCAN) used 17 vCPU-minutes.", "A calculation may also rest on runs that weren't added for it."]}}